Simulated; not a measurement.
{"formula": "La4SnSbTe2", "space_group": "P2/m", "property": "electric field gradients and quadrupole couplings", "method": {"name": "r²SCAN+rVV10", "program": "dft", "known_error": "In our tests on 74 crystals, 83 quadrupole couplings of various elements lay typically 10% from the measured ones, and within 25% four times in five, though small ones can be far off."}, "notes": ["The gradients are for atoms at rest. Vzz is the tensor's principal value of largest size. A coupling is the size of eQVzz/h, for the isotope's tabulated quadrupole moment Q (Stone, IAEA, INDC(NDS)-0833, 2021). A site's number counts its element's sites in the structure's order.", "Spin–orbit coupling is left out, which can move the gradients at and beside Sn, Sb and Te. In our tests it moved some heavy elements' by next to nothing, and Bi's in Bi₂Se₃ by over half."], "caution": "Some of these results are doubtful; see the notes after them.", "structure": {"cell": {"a": 7.979, "b": 4.613, "c": 7.988, "beta": 109.5}, "sites": [["La", "2m", 0.2399, 0, 0.7489], ["La", "2n", 0.2399, 0.5, 0.2447], ["Sn", "1a", 0, 0, 0], ["Sb", "1f", 0, 0.5, 0.5], ["Te", "1e", 0.5, 0.5, 0], ["Te", "1g", 0.5, 0, 0.5]], "relaxed_in": "r²SCAN+rVV10", "starting_structure": "a calculated one from the Alexandria database"}, "values": {"sites": {"La1": {"Vzz_1e21_V_per_m2": -1.53, "asymmetry": 0.26, "isotope": "139La", "quadrupole_coupling_size_MHz": 7.63, "highest_NQR_line_MHz": 1.62}, "La2": {"Vzz_1e21_V_per_m2": 1.51, "asymmetry": 0.31, "isotope": "139La", "quadrupole_coupling_size_MHz": 7.51, "highest_NQR_line_MHz": 1.59}, "Sn": {"Vzz_1e21_V_per_m2": 1.43, "asymmetry": 0.39}, "Sb": {"Vzz_1e21_V_per_m2": 2.18, "asymmetry": 0.55, "Vzz_axis": "at 55° to its shortest bond (to La)", "isotope": "121Sb", "quadrupole_coupling_size_MHz": 28.6, "highest_NQR_line_MHz": 8.15}, "Te1": {"Vzz_1e21_V_per_m2": -2.86, "asymmetry": 0.02}, "Te2": {"Vzz_1e21_V_per_m2": -2.65, "asymmetry": 0.24}}}, "ground_state": {"method": "r²SCAN+rVV10", "program": "dft", "energy_above_hull_meV_per_atom": 2, "magnetic_order": "none"}, "notes_on_the_results": {"notes": ["By Löwdin's projections, Sb's p orbital along the axis of Vzz holds 1.31 electrons, and the two across it 1.29 each on average. These counts move charge from anions to cations, so they compare only between sites with like neighbours, and to about 0.03 electron. In our tests an imbalance of under 0.2 electron followed the gradient poorly.", "At La1, La2, Sn, Te1 and Te2, a coarser mesh of k-points may change the gradient by up to a quarter, or by 0.04 × 10²¹ V/m² where it is small."]}, "run_times": {"this_property": ["r²SCAN+rVV10 single point with electric field gradients, 2 runs (8 atoms): 27 s (686 k-points) and 43 s (1,458 k-points) on 16 vCPUs (AMD EPYC).", "r²SCAN+rVV10 single point (8 atoms, 336 k-points): 22 s on 16 vCPUs (AMD EPYC).", "Together these used 25 vCPU-minutes."]}}